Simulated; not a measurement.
{"formula": "Ag3PSe4", "space_group": "Pmn2_1", "property": "infrared spectrum", "method": {"name": "r²SCAN, from the harmonic vibrations at Γ and the Born charges", "program": "dft", "known_error": "In our tests of r²SCAN on 200 measured infrared and Raman lines of 41 crystals, half of the frequencies were within 1.6% and nine in ten within 7%, soft ones worst, but no intensity was compared with a measurement."}, "notes": ["By symmetry, the optical modes are 10A2, seen in Raman spectra alone; and 13A1 + 9B1 + 13B2, seen in both Raman and infrared spectra.", "The lines are at their harmonic, transverse frequencies. Stability away from Γ wasn't calculated. Only some are described one by one, mostly the strongest. Intensities are areas, averaged over directions and for a mole of the formula as it's written. A relative one has the largest as 100, and is null where symmetry forbids the line. Brackets give the direction of the field that is absorbed. Only the main shares of the kinetic energy are given. A line with no motion named may still stretch bonds.", "The remaining notes are on the crystal's structure and ground state.", "r²SCAN puts Cu's and Ag's filled d levels too high, so such a compound's gap is typically 0.6 to 1.1 eV too narrow, and can close."], "caution": "Some of these results are doubtful; see the notes after them.", "values": {"infrared_active_lines": 35, "strongest_line_cm-1": 376, "its_intensity_km_per_mol": 352, "total_intensity_km_per_mol": 1130, "highest_polar_longitudinal_frequency_cm-1": 421, "lines": [{"frequency_cm-1": 18, "symmetry": "A2", "relative_intensity": null, "raman_active": true, "kinetic_energy": "Se 52%, Ag 46%"}, {"frequency_cm-1": 67, "symmetry": "B2 (∥ b)", "relative_intensity": 7, "raman_active": true, "kinetic_energy": "Ag 87%"}, {"frequency_cm-1": 90, "symmetry": "A1 (∥ c)", "relative_intensity": 9, "raman_active": true, "kinetic_energy": "Se 57%, Ag 33%"}, {"frequency_cm-1": 94, "symmetry": "B1 (∥ a)", "relative_intensity": 15, "raman_active": true, "kinetic_energy": "Se 49%, Ag 48%", "motion": "stretches Ag–Se"}, {"frequency_cm-1": 110, "symmetry": "B2 (∥ b)", "relative_intensity": 8, "raman_active": true, "kinetic_energy": "Se 55%, Ag 38%", "motion": "stretches Ag–Se"}, {"frequency_cm-1": 189, "symmetry": "A1 (∥ c)", "relative_intensity": 5, "raman_active": true, "kinetic_energy": "Se 82%, Ag 17%", "motion": "bends PSe₄ groups"}, {"frequency_cm-1": 376, "symmetry": "B1 (∥ a)", "relative_intensity": 100, "raman_active": true, "kinetic_energy": "P 83%, Se 17%", "motion": "stretches P–Se antisymmetrically"}, {"frequency_cm-1": 390, "symmetry": "A1 (∥ c)", "relative_intensity": 91, "raman_active": true, "kinetic_energy": "P 83%, Se 17%", "motion": "stretches P–Se antisymmetrically"}, {"frequency_cm-1": 397, "symmetry": "B2 (∥ b)", "relative_intensity": 37, "raman_active": true, "kinetic_energy": "P 85%, Se 15%", "motion": "stretches P–Se antisymmetrically"}, {"frequency_cm-1": 417, "symmetry": "B2 (∥ b)", "relative_intensity": 23, "raman_active": true, "kinetic_energy": "P 85%", "motion": "stretches P–Se antisymmetrically"}], "all_absorbing_lines_cm-1": [26, 33, 38, 44, 46, 49, 52, 54, 57, 59, 67, 90, 94, 96, 110, 120, 124, 129, 139, 142, 153, 156, 157, 171, 178, 182, 185, 189, 218, 219, 376, 390, 396, 397, 417], "their_relative_intensities": [0, 0, 0, 1, 0, 0, 4, 0, 0, 1, 7, 9, 15, 1, 8, 3, 0, 0, 2, 1, 1, 0, 0, 0, 4, 2, 1, 5, 0, 2, 100, 91, 2, 37, 23]}, "structure": {"cell": {"a": 7.957, "b": 7.346, "c": 6.675}, "sites": [["Ag", "2a", 0, 0.1626, 0], ["Ag", "4b", 0.2045, 0.2793, 0.3771], ["P", "2a", 0, 0.7986, 0.4069], ["Se", "2a", 0, 0.0644, 0.5688], ["Se", "2a", 0, 0.811, 0.0736], ["Se", "4b", 0.225, 0.6372, 0.5024]], "relaxed_in": "r²SCAN", "starting_structure": "a calculated one from the Materials Project"}, "ground_state": {"method": "r²SCAN", "program": "dft", "energy_above_hull_meV_per_atom": 2, "magnetic_order": "none"}, "notes_on_the_results": {"notes": ["The second strongest line, at 390 cm⁻¹, is 91% as strong as the strongest, so a small error could make them change places.", "The Born charges, as means over directions and each element's atoms, are 1.15 for Ag, 2.49 for P and −1.49 for Se.", "The lowest vibration at Γ, at 18 cm⁻¹, is too near zero to tell whether the crystal would distort.", "The remaining notes are on the crystal's structure and ground state.", "The crystal's relaxation moved far from the starting structure."]}, "run_times": {"this_property": ["r²SCAN DFPT Γ-point phonons, permittivity and Born charges with their ground state (16 atoms, 72 k-points, 1,200-point k-mesh for the field's response in a reduced basis): 45 min on 16 vCPUs (Intel Xeon)."]}}